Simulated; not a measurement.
{"formula": "RbK5F6", "space_group": "C2/m", "property": "band gap", "method": {"name": "HSE06, without phonons or spin–orbit coupling, but for the values that name the coupling", "program": "dft"}, "notes": ["Coordinates of k are in the reciprocal axes of the conventional cell."], "values": {"band_gap_eV": 8.13, "gap_type": "indirect, but nearly direct", "valence_top_at": "zone-boundary point k = (0.5, 0.5, −0.5)", "conduction_bottom_at": "Γ", "least_direct_gap_eV": 8.14, "least_direct_gap_at": "Γ", "band_gap_with_spin_orbit_eV": 8.11}, "structure": {"cell": {"a": 6.584, "b": 11.402, "c": 6.582, "beta": 109.49}, "sites": [["Rb", "2a", 0, 0, 0], ["K", "2d", 0, 0.5, 0.5], ["K", "4g", 0, 0.3334, 0], ["K", "4h", 0, 0.1663, 0.5], ["F", "4i", 0.2573, 0, 0.7441], ["F", "8j", 0.2438, 0.3285, 0.7461]], "relaxed_in": "r²SCAN", "starting_structure": "a calculated one from the Alexandria database"}, "ground_state": {"method": "r²SCAN", "program": "dft", "energy_above_hull_meV_per_atom": 4, "band_gap_eV": 6.8, "magnetic_order": "none"}, "notes_on_the_results": {"notes": ["The gap with spin–orbit coupling is HSE06's, less the 0.02 eV that the coupling takes from the gap in r²SCAN on this structure."], "on_the_method": {"known_error": "In our tests on 19 halides to which it gave over 6 eV, HSE06 was 2 eV narrower than the measured gap on average."}}, "run_times": {"this_property": ["HSE06 single point with band energies (12 atoms, 3×3×3 k-mesh, bands at 5 k-points): 19 s on 16 vCPUs (Intel Xeon).", "r²SCAN+SOC single point with band energies (12 atoms, 36 k-points, with a search for the band edges over many further k-points): 17 s on 16 vCPUs (Intel Xeon).", "Together these used 9.6 vCPU-minutes.", "Of these, the runs added for a study of the band edges with spin–orbit coupling (methods run: r²SCAN+SOC) used 4.5 vCPU-minutes.", "A calculation may also rest on runs that weren't added for it."]}}